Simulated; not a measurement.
{"material": "ZnO with Mg on 33.3% of the cation sites, as a (0001) film at -1% biaxial strain", "wanted": "its permittivity, stiffness and piezoelectric constants", "series": ["ZnO with n Mg on cation sites, in a cell of 48 formula units, as a film at -1% strain: the number n changes", "ZnO with 16 Mg on cation sites, in a cell of 48 formula units, as a film: the strain changes"], "method": "Plane-wave PAW DFT in our DFT code, at 0 K, in a neutral periodic cell of 48 formula units, Zn32Mg16O48, with a smooth cutoff centred at 570 eV (510 in HSE06). Structures were searched with the learned potential PET-MAD, and relaxed on the forces of r²SCAN+rVV10. The cations are in one fixed quasi-random arrangement. The film is a bulk cell with no surfaces, whose plane is held at this strain from the same composition's stress-free wurtzite phase (positive is tensile). Its height is free. Values in r²SCAN, PBEsol and LDA are each relaxed again in that functional, on its own lattice. Gaps are between the last filled and the first empty level on four k-points that include Γ, after a search for lower electronic states, and HSE06's are on the r²SCAN+rVV10 structures. Optical permittivities and Born charges are by perturbation theory, on k-points that our DFT code refines. The ions' harmonic response, the stiffness and the Berry phases are by finite differences on a shifted 2×2×2 k-mesh.", "definitions": "Permittivities are relative and at fixed strain, stiffnesses are at fixed field, and piezoelectric constants are the proper ones. All are those of one domain, with no part from moving walls, hopping defects or a change of phase. Axis 3 is c, from a cation to the anion that it bonds along c, and the tensors are averaged about it. d33f = e33/C33 and e31f = e31 − e33·C13/C33 are a clamped film's, kt² = e33²/(e33² + ε₀·ε33·C33), and the sound speed is the longitudinal one at open circuit. Stiffnesses are the slopes of the stress in the strained state, and C13 is that of σ3. The effective polar frequency is that at which one vibration with all the Born charges' strength would give the ions' part of the permittivity. The shifts are means along axis 3, for a field or a strain along it, and linearity is tested only there. Coordinations are Hoppe's effective ones.", "known_errors": ["Mean errors of r²SCAN+rVV10 against measurements at room temperature, with marks that were set beforehand: undoped wurtzites' stiffness, 5% on 15 values (mark 10%); undoped wurtzites' piezoelectric constants, 17% on 6 values (mark 20%); undoped wurtzites' static permittivity, 8% on 5 values (mark 15%); d33 in wurtzite alloys other than AlScN, 57% on 4 values (mark 30%), which misses; their gain in d33, 37% on 6 changes with doping (mark 50%); wurtzites' optical permittivity, 12% on 11 values (mark 10%) and 37% on 5 changes with doping (mark 50%), which misses.", "For ZnO and its alloys alone, the sizes were off by these amounts: static permittivity +12 to +18% (2 values); constants e +9 to +43% (3 values); constants d +71 to +122% (2 values); stiffness −19 to +14% (5 values); optical permittivity +13 to +20% (7 values).", "Most alloys' measured values are films' or resonators', and laboratories differ by up to about half, so that error may not all be the method's. Strained films, GaN's piezoelectric constants and hosts other than AlN, GaN and ZnO weren't checked against measurements.", "Against denser k-meshes, in three alloys, the semilocal permittivities, stiffnesses and e33 moved by 0.2% at most, and the shears' e by under 2%.", "In 8 polar cells VASP, along our DFT code's patterns of shifts, differed on average by 12.6% in the ions' part of ε33, 1.2% in e33 and 0.3% in C33.", "In 12 nitride alloys, the standard deviation between two or three quasi-random arrangements was 0 to 8% in e33, 1 to 12% in d33f and 0 to 5% in ε33."], "phases": {"wurtzite": {"static_permittivity_33": {"r²SCAN+rVV10": 7.96, "r²SCAN": 8.06, "PBEsol": 8.74, "LDA": 8.23}, "static_permittivity_11": {"r²SCAN+rVV10": 7.15, "r²SCAN": 7.22, "PBEsol": 7.86, "LDA": 7.46}, "optical_permittivity_33": {"r²SCAN+rVV10": 3.74, "r²SCAN": 3.71, "PBEsol": 4.19, "LDA": 4.09}, "optical_permittivity_11": {"r²SCAN+rVV10": 3.65, "r²SCAN": 3.62, "PBEsol": 4.08, "LDA": 3.99}, "e33_C_per_m2": {"r²SCAN+rVV10": 1.29, "r²SCAN": 1.23, "PBEsol": 1.23, "LDA": 1.3}, "e31_C_per_m2": {"r²SCAN+rVV10": -0.7, "r²SCAN": -0.68, "PBEsol": -0.69, "LDA": -0.72}, "e15_C_per_m2": {"r²SCAN+rVV10": -0.53, "r²SCAN": -0.51, "PBEsol": -0.51, "LDA": -0.55}, "d33f_pm_per_V": {"r²SCAN+rVV10": 5.84, "r²SCAN": 5.63, "PBEsol": 5.81, "LDA": 5.63}, "e31f_C_per_m2": {"r²SCAN+rVV10": -1.36, "r²SCAN": -1.29, "PBEsol": -1.3, "LDA": -1.38}, "thickness_coupling_kt2_percent": {"r²SCAN+rVV10": 9.6, "r²SCAN": 8.9, "PBEsol": 8.4, "LDA": 9.1}, "C33_GPa": {"r²SCAN+rVV10": 220, "r²SCAN": 219, "PBEsol": 211, "LDA": 230}, "C11_GPa": {"r²SCAN+rVV10": 211, "r²SCAN": 210, "PBEsol": 200, "LDA": 217}, "C12_GPa": {"r²SCAN+rVV10": 128, "r²SCAN": 124, "PBEsol": 120, "LDA": 133}, "C13_GPa": {"r²SCAN+rVV10": 113, "r²SCAN": 108, "PBEsol": 105, "LDA": 118}, "C44_GPa": {"r²SCAN+rVV10": 39, "r²SCAN": 41, "PBEsol": 38, "LDA": 39}, "sound_speed_along_c_km_per_s": {"r²SCAN+rVV10": 7.1, "r²SCAN": 7.08, "PBEsol": 6.93, "LDA": 7.13}, "gap_eV": {"r²SCAN+rVV10": 2.02, "r²SCAN": 2.06, "PBEsol": 1.47, "LDA": 1.58, "HSE06": 3.33}, "lattice_constants_A": {"r²SCAN+rVV10": [3.206, 5.214], "r²SCAN": [3.215, 5.228], "PBEsol": [3.212, 5.232], "LDA": [3.173, 5.172]}, "what_explains_them_in_r²SCAN+rVV10": {"c_over_a": 1.626, "mean_u": 0.3777, "least_and_most_buckling_of_a_column_A": [0.63, 0.64], "volume_per_cation_site_A3": 23.21, "density_g_per_cm3": 4.843, "by_element": {"Zn": {"coordination": 4.0, "bond_A": 1.965, "bader_charge_e": 1.28, "born_charge_11_33_e": [2.0, 2.07], "shift_against_O_pm_per_MV_per_cm": 0.28, "shift_against_O_pm_per_percent_of_strain": 1.26}, "Mg": {"coordination": 4.0, "bond_A": 1.953, "bader_charge_e": 1.73, "born_charge_11_33_e": [1.89, 1.95], "shift_against_O_pm_per_MV_per_cm": 0.23, "shift_against_O_pm_per_percent_of_strain": 1.33}, "O": {"coordination": 4.0, "bond_A": 1.961, "bader_charge_e": -1.43, "born_charge_11_33_e": [-1.96, -2.03]}}, "mean_stress_in_the_plane_GPa": -2.2, "effective_polar_frequency_11_33_per_cm": [448, 422], "ions'_part_of_the_permittivity_33": {"linear": 4.23, "between fields of ±1 MV/cm": 4.23}, "with_the_ions_clamped": {"e33_C_per_m2": -0.52, "C33_GPa": 310}, "ions'_part_of_e33_C_per_m2": {"linear": 1.81, "between strains of ±0.5%": 1.81}}}}, "changes": {"from": "ZnO with Mg on 33.3% of the cation sites, as a (0001) film at 0% biaxial strain", "the wurtzite phase's static permittivity along c": {"r²SCAN+rVV10": -0.26, "r²SCAN": -0.25, "PBEsol": -0.28, "LDA": -0.26, "methods_agree_on_the_sign": "yes"}, "the wurtzite phase's e33, in C/m²": {"r²SCAN+rVV10": -0.16, "r²SCAN": -0.16, "PBEsol": -0.15, "LDA": -0.15, "methods_agree_on_the_sign": "yes"}, "the wurtzite phase's d33 with its plane clamped, in pm/V": {"r²SCAN+rVV10": -1.5, "r²SCAN": -1.42, "PBEsol": -1.45, "LDA": -1.39, "methods_agree_on_the_sign": "yes"}, "the wurtzite phase's thickness coupling kt², in %": {"r²SCAN+rVV10": -3.1, "r²SCAN": -2.9, "PBEsol": -2.7, "LDA": -2.8, "methods_agree_on_the_sign": "yes"}, "the wurtzite phase's C33, in GPa": {"r²SCAN+rVV10": 23, "r²SCAN": 22, "PBEsol": 21, "LDA": 24, "methods_agree_on_the_sign": "yes"}}, "r²SCAN+rVV10_structure_of_the_wurtzite_phase": {"cell_A": [[9.619, 0.0, 0.0], [0.0, 11.107, 0.0], [0.0, 0.0, 10.427]], "fractional_positions": {"Zn": "0.0001 0.9999 0.9980; 0.1692 0.2488 0.9995; 0.9999 0.1656 0.2484; 0.0002 0.0002 0.4989; 0.1656 0.2519 0.4998; 0.0000 0.1681 0.7492; 0.1694 0.4170 0.7509; 0.9989 0.6655 0.2491; 0.1659 0.9162 0.2511; 0.9995 0.4986 0.5006; 0.0008 0.6673 0.7515; 0.1666 0.9162 0.7504; 0.3336 0.1667 0.2522; 0.5009 0.4162 0.2513; 0.5012 0.2501 0.5016; 0.3359 0.5009 0.0024; 0.4990 0.7508 0.0002; 0.5009 0.9170 0.2502; 0.4995 0.7492 0.5002; 0.4991 0.9159 0.7510; 0.8322 0.2491 0.9994; 0.6666 0.1653 0.2503; 0.6668 0.9987 0.5007; 0.8331 0.2501 0.4999; 0.6663 0.1675 0.7506; 0.8333 0.4173 0.7512; 0.6644 0.5000 0.0008; 0.8333 0.9154 0.2497; 0.6687 0.5003 0.5005; 0.8323 0.7487 0.5005; 0.6667 0.6673 0.7507; 0.8344 0.9178 0.7501", "Mg": "0.1662 0.4162 0.2486; 0.0003 0.4995 0.9986; 0.1654 0.7502 0.0001; 0.1644 0.7502 0.4996; 0.3320 0.0007 0.0001; 0.4994 0.2516 0.0000; 0.3331 0.9998 0.4994; 0.3329 0.1658 0.7494; 0.5007 0.4177 0.7489; 0.3337 0.6682 0.2507; 0.3329 0.5000 0.4999; 0.3328 0.6663 0.7508; 0.6680 0.0001 0.9979; 0.8329 0.4162 0.2483; 0.8345 0.7501 0.9978; 0.6667 0.6677 0.2487", "O": "0.9998 0.9992 0.1876; 0.1671 0.2498 0.1888; 0.9999 0.1669 0.4379; 0.1673 0.4177 0.4369; 0.0006 0.0010 0.6882; 0.1677 0.2503 0.6890; 0.0004 0.1672 0.9383; 0.1678 0.4170 0.9405; 0.9997 0.4981 0.1869; 0.1669 0.7492 0.1885; 0.9994 0.6659 0.4388; 0.1673 0.9162 0.4398; 0.0010 0.4998 0.6900; 0.1675 0.7495 0.6881; 0.0003 0.6660 0.9403; 0.1674 0.9161 0.9395; 0.3331 0.0001 0.1886; 0.5000 0.2499 0.1881; 0.3334 0.1666 0.4411; 0.5001 0.4171 0.4409; 0.3332 0.0003 0.6877; 0.4988 0.2508 0.6910; 0.3355 0.1660 0.9375; 0.4997 0.4166 0.9370; 0.3331 0.5009 0.1919; 0.4998 0.7498 0.1897; 0.3309 0.6665 0.4392; 0.4993 0.9166 0.4393; 0.3351 0.5010 0.6879; 0.4990 0.7493 0.6895; 0.3318 0.6675 0.9390; 0.4995 0.9183 0.9402; 0.6671 0.9995 0.1863; 0.8330 0.2498 0.1887; 0.6666 0.1657 0.4391; 0.8335 0.4162 0.4365; 0.6663 0.0001 0.6898; 0.8328 0.2507 0.6886; 0.6648 0.1666 0.9397; 0.8331 0.4169 0.9402; 0.6671 0.5008 0.1900; 0.8326 0.7492 0.1861; 0.6661 0.6666 0.4369; 0.8334 0.9159 0.4386; 0.6670 0.5006 0.6892; 0.8338 0.7504 0.6896; 0.6669 0.6675 0.9401; 0.8331 0.9162 0.9387"}}, "run_times": ["one phase's search with PET-MAD, and its r²SCAN+rVV10 relaxations in our DFT code (96 atoms): 125 s on 4 vCPUs (AMD EPYC).", "one phase's search with PET-MAD, and its r²SCAN+rVV10 relaxations in our DFT code (96 atoms): 111 s on 8 vCPUs (AMD EPYC).", "one phase's r²SCAN+rVV10 relaxations in our DFT code as a clamped film, with starts and steps from PET-MAD (96 atoms): 88 s on 8 vCPUs (AMD EPYC).", "r²SCAN+rVV10 relaxations and responses to fields and strains, for 1 phase, in our DFT code (96 atoms): 125 s on one H200.", "the phases relaxed again in r²SCAN, in our DFT code, with steps from PET-MAD (96 atoms): 68 s on 8 vCPUs (AMD EPYC).", "r²SCAN relaxations and responses to fields and strains, for 1 phase, in our DFT code (96 atoms): 66 s on one H200.", "the phases relaxed again in PBEsol, in our DFT code, with steps from PET-MAD (96 atoms): 60 s on 8 vCPUs (AMD EPYC).", "PBEsol relaxations and responses to fields and strains, for 1 phase, in our DFT code (96 atoms): 61 s on one H200.", "the phases relaxed again in LDA, in our DFT code, with steps from PET-MAD (96 atoms): 78 s on 8 vCPUs (AMD EPYC).", "LDA relaxations and responses to fields and strains, for 1 phase, in our DFT code (96 atoms): 53 s on one H200.", "HSE06 single points in our DFT code, with a search for lower electronic states (96 atoms): 14 s on one H200."]}